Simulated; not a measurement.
{"formula": "MgSc2MoO6", "space_group": "P1", "property": "orbital make-up of the electronic states", "method": {"name": "r²SCAN+U (U = 2.7 eV on Mo), with Löwdin's projections of the states", "program": "our DFT code", "known_error": "In our tests on eleven compounds of Cr to Ni, VASP's U, which acts on other orbitals than our DFT code's, gave the d states 1 to 9 points more of the valence edge, in one made the lowest empty state another band's, and moved the d states' centre up by up to 0.4 eV and the anion's p down by up to 0.6 in the five where those were compared, while another choice of orbitals often changes a share by 10 to 60% of itself."}, "notes": ["Our DFT code projects the states on free atoms' orbitals, made orthogonal by Löwdin's method, and our own script averages over energy, so counts and shares are approximate.", "A shell's centre is the mean energy of the middle 80% of its filled states, over all its element's atoms, and its marks are the means around their 10% and 90% points. Its count includes its share of the bonds, so a formally empty shell has one too.", "What a shell has below the lowest energy that is counted, as in the 2s bands of N, O and F, is left out, so its count can be short.", "Energies are from the valence-band top, and states are counted down to −12 eV. A shell may have gaps between its marks, so its centre is a mean and needn't be a level. Weight in a distant band can pull a mark far out, and the centre too.", "The U lowers the filled states of the shell that it acts on and raises the empty ones, so these figures depend on its size.", "The shares of the highest filled and the lowest empty state are means over any states that are degenerate with them. Those within 0.3 eV can differ, since a flatter band nearby can outweigh that state.", "The rest of the states lies in shells that aren't named, such as most elements' outer s, or in no orbital, as between the atoms. Most metals' empty p shells aren't projected on, so their neighbours' counts and shares take in part of that weight.", "The d shell of Sc is wide enough to take in part of the neighbours' states, so its weight in the filled states can be too high.", "The remaining notes are on the crystal's structure and ground state.", "The gap in r²SCAN+U may be too narrow, but a U on Mo or W can also open a gap in a crystal that is really a metal.", "r²SCAN+U can choose the wrong magnetic order, or give one to a crystal that really has none."], "caution": "The crystal's structure or ground state is in some doubt; see the notes after the results.", "values": {"filled_shells": {"Sc 3d": {"electrons_per_atom": 1.2, "centre_eV": -3.9, "lower_mark_eV": -5.5, "upper_mark_eV": -2.1}, "Mo 4d": {"electrons_per_atom": 3.7, "centre_eV": -3.66, "lower_mark_eV": -5.9, "upper_mark_eV": -0.1}, "O 2p": {"electrons_per_atom": 5.1, "centre_eV": -3.43, "lower_mark_eV": -5.3, "upper_mark_eV": -2.0}}, "shares_within_0.3_eV_of_the_valence_band_top_percent": {"Mo 4d": 51, "O 2p": 41, "Sc 3d": 4, "the rest": 4}, "shares_within_0.3_eV_of_the_conduction_band_bottom_percent": {"Mo 4d": 67, "O 2p": 22, "Sc 3d": 8, "the rest": 4}, "shares_of_the_highest_filled_state_percent": {"Mo 4d": 49, "O 2p": 44, "Sc 3d": 3, "the rest": 3}, "shares_of_the_lowest_empty_state_percent": {"Mo 4d": 65, "O 2p": 20, "Sc 3d": 11, "the rest": 4}}, "structure": {"cell": {"a": 5.254, "b": 5.256, "c": 5.57, "alpha": 117.36, "beta": 90.37, "gamma": 119.53}, "sites": [["Mg", "1a", 0, 0, 0], ["Sc", "1a", 0.2052, 0.4234, 0.6326], ["Sc", "1a", 0.7142, 0.4241, 0.1383], ["Mo", "1a", 0.5073, 0.0109, 0.5181], ["O", "1a", 0.1089, 0.505, 0.3098], ["O", "1a", 0.3007, 0.1933, 0.8045], ["O", "1a", 0.3989, 0.1902, 0.3172], ["O", "1a", 0.6018, 0.91, 0.8107], ["O", "1a", 0.7853, 0.9049, 0.3196], ["O", "1a", 0.8987, 0.5106, 0.8154]], "relaxed_in": "r²SCAN+U (U = 2.7 eV on Mo)", "starting_structure": "a calculated one from the Alexandria database"}, "ground_state": {"method": "r²SCAN+U", "program": "our DFT code", "energy_above_hull_meV_per_atom": 53, "magnetic_order": "antiferromagnetic"}, "notes_on_the_results": {"notes": ["The remaining notes are on the crystal's structure and ground state.", "The electrons with a U may settle in several states, and this is the lowest that a search found in this cell."]}, "run_times": {"this_property": ["Our DFT code, r²SCAN+U single point with density of states (20 atoms, 100 k-points, 770-point k-mesh for the density of states, spin-polarised): 3.8 min on 16 vCPUs (AMD EPYC)."]}}